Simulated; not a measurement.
{"formula": "Ti5NbO12", "space_group": "C2/m", "property": "Bader charges", "method": {"name": "r²SCAN+U (U = 1.4 eV on Ti), with Bader's analysis of the density", "program": "our DFT code", "known_error": "In our tests on over 100 crystals, our DFT code's and VASP's mean charges of an element differed by 0.01 e in the median, and by about 0.3 e at most, in perchlorates, where our DFT code's match a calculation with all the electrons."}, "notes": ["A Bader charge is not an oxidation state: in a salt it's usually smaller, and in an alloy it also counts how the atoms share the space.", "Our own script averages the atoms' charges, and gives any maximum of the density on a bond between two like atoms of a non-metal or metalloid to those atoms.", "Electrons between the atoms, as in an electride, count as an atom's unless the density has a maximum there.", "The remaining notes are on the crystal's structure and ground state.", "r²SCAN+U can choose the wrong magnetic order, or give one to a crystal that really has none."], "caution": "The crystal's structure or ground state is in some doubt; see the notes after the results.", "structure": {"cell": {"a": 8.862, "b": 6.575, "c": 7.19, "beta": 112.95}, "sites": [["Ti", "2a", 0, 0, 0], ["Ti", "4i", 0.3374, 0, 0.3284], ["Ti", "4i", 0.3376, 0, 0.8375], ["Nb", "2c", 0, 0, 0.5], ["O", "4g", 0, 0.3057, 0], ["O", "4i", 0.102, 0, 0.2952], ["O", "4i", 0.2306, 0, 0.0346], ["O", "4i", 0.434, 0, 0.6285], ["O", "8j", 0.168, 0.196, 0.6678]], "relaxed_in": "r²SCAN+U (U = 1.4 eV on Ti)", "starting_structure": "a calculated one from the Materials Project"}, "values": {"mean_charges_e": {"Ti": 2.37, "Nb": 2.85, "O": -1.23}, "mean_basin_volumes_Å3": {"Ti": 7.0, "Nb": 9.0, "O": 12.4}}, "ground_state": {"method": "r²SCAN+U", "program": "our DFT code", "energy_above_hull_meV_per_atom": 13, "magnetic_order": "ferromagnetic"}, "notes_on_the_results": {"notes": ["The remaining notes are on the crystal's structure and ground state.", "The ground state's Fermi level lies about 0.3 eV above a gap of about 2.3 eV, with 1 electron between them for every 18 atoms.", "The crystal comes out as a metal with its U, which suits insulators: a U favours moments, and an order of charges or orbitals that would open a gap can be missed."]}, "run_times": {"this_property": ["Our DFT code, r²SCAN+U single point with Bader charges (18 atoms, 432 k-points, spin-polarised): 65 s on 16 vCPUs (AMD EPYC)."]}}